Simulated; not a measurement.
{"formula": "In2S3", "space_group": "R-3", "property": "spin–orbit splittings at the band edges", "method": {"name": "r²SCAN with spin–orbit coupling", "program": "dft", "known_error": "In our tests on 11 semiconductors with no atom heavier than tellurium, r²SCAN's split-off energies were typically 5% under the measured ones (in Carrier and Wei, arXiv:cond-mat/0403409), while its gaps are usually too narrow, and its spin splittings have had only one test against measurement (Sakano et al., arXiv:1205.3005)."}, "notes": ["The bands, and so the gap, were made self-consistent with spin–orbit coupling, with no atom moved.", "The crystal has an inversion, which with time reversal keeps every level twofold, so no band's spins are split.", "Coordinates of k are in the reciprocal axes of the conventional cell."], "values": {"r²SCAN_gap_without_the_coupling_eV": 1.01, "r²SCAN_gap_with_the_coupling_eV": 1.01, "valence_top_at": "near k = (0.19, 0.16, 0.03)", "conduction_bottom_at": "Γ", "valence_spin_splitting_meV": 0, "valence_spin_splitting_coefficient_α_eV_Å": 0, "conduction_spin_splitting_meV": 0, "conduction_spin_splitting_coefficient_α_eV_Å": 0}, "measured": ["Measured on In2S3 (beta, tetragonal, I41/amd): band gap 2.0 eV (single crystal, optical absorption)."], "structure": {"cell": {"a": 6.56, "c": 18.599}, "sites": [["In", "3a", 0, 0, 0], ["In", "3b", 0, 0, 0.5], ["In", "6c", 0, 0, 0.1847], ["S", "18f", 0.0136, 0.3612, 0.7557]], "relaxed_in": "r²SCAN", "starting_structure": "a calculated one from the Open Quantum Materials Database"}, "ground_state": {"method": "r²SCAN", "program": "dft", "energy_above_hull_meV_per_atom": 43, "magnetic_order": "none"}, "notes_on_the_results": {"notes": ["Without the coupling, neither edge is a threefold level that lies clear of the other bands, so no split-off energy is given.", "The remaining notes are on the crystal's structure and ground state.", "The crystal lies 43 meV per atom above another structure of this formula, a measured one (COD 4000813) in space group I4_1/amd.", "At its size, the gap in r²SCAN is typically 20 to 40% too narrow, by our tests, and can be under half the real one."]}, "run_times": {"this_property": ["r²SCAN+SOC single point with band energies (10 atoms, 50 k-points, with a search for the band edges over many further k-points): 8 s on 16 vCPUs (AMD EPYC)."]}}